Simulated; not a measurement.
{"formula": "CaSiN2", "space_group": "Pbca", "property": "elastic stiffness", "method": {"name": "r²SCAN, from the stresses under strains of about 1% with the atoms relaxed, at 0 K", "program": "dft", "known_error": "In our tests of r²SCAN on semiconductors and insulators without moments, the bulk modulus was typically 6% from the measured one (167 crystals), and the shear modulus 4%, mostly too high (57)."}, "notes": ["The constants are the independent ones, in Voigt's notation, with x along a and y in the plane of a and b.", "The first three moduli are a polycrystal's, as Hill's means of Reuss's and Voigt's bounds, and they give the sound speeds and the Debye temperature. The hydrostatic bulk modulus is a single crystal's, in the limit of zero pressure. The minimum conductivity is Cahill's estimate of what vibrations alone would carry in the same solid fully disordered, at high temperature, and isn't the crystal's.", "An elastically stable crystal can still have unstable vibrations.", "The remaining notes are on the crystal's structure and ground state.", "A real form can lie above another if it is made at high pressure or temperature. DFT can also misrank two forms, as r²SCAN puts rutile above anatase, and hcp Co above bcc.", "The gap in r²SCAN is typically 20 to 30% too narrow, by our tests."], "values": {"bulk_modulus_GPa": 146, "shear_modulus_GPa": 90.9, "young_modulus_GPa": 226, "poisson_ratio": 0.24, "elastically_stable": true, "elastic_constants_GPa": {"C11": 249, "C12": 33.4, "C13": 125, "C22": 266, "C23": 114, "C33": 295, "C44": 129, "C55": 126, "C66": 53.2}, "density_g_per_cm3": 3.31, "hydrostatic_bulk_modulus_GPa": 142, "bulk_modulus_bounds_GPa": [142, 150], "shear_modulus_bounds_GPa": [84.3, 97.5], "universal_anisotropy_index": 0.84, "bulk_over_shear_modulus": 1.61, "young_moduli_along_x_y_z_GPa": [195, 221, 196], "linear_compressibilities_along_x_y_z_per_TPa": [3.17, 2.98, 0.9], "longitudinal_sound_speed_km_per_s": 8.99, "transverse_sound_speed_km_per_s": 5.24, "mean_sound_speed_km_per_s": 5.81, "debye_temperature_K": 755, "minimum_lattice_thermal_conductivity_W_per_m_K": 2.1}, "structure": {"cell": {"a": 5.121, "b": 10.196, "c": 14.788}, "sites": [["Ca", "8c", 0.1521, 0.2257, 0.1875], ["Ca", "8c", 0.241, 0.509, 0.5651], ["Si", "8c", 0.1837, 0.23, 0.4373], ["Si", "8c", 0.2272, 0.5163, 0.812], ["N", "8c", 0.0949, 0.5232, 0.2156], ["N", "8c", 0.1486, 0.7231, 0.0354], ["N", "8c", 0.1953, 0.5732, 0.4091], ["N", "8c", 0.2234, 0.1799, 0.8382]], "relaxed_in": "r²SCAN", "starting_structure": "a measured one from the Crystallography Open Database"}, "ground_state": {"method": "r²SCAN", "program": "dft", "energy_above_hull_meV_per_atom": 14, "magnetic_order": "none"}, "notes_on_the_results": {"notes": ["The remaining notes are on the crystal's structure and ground state.", "The crystal lies 14 meV per atom above another structure of this formula, one from our own calculations in space group P2_12_12_1."]}, "run_times": {"this_property": ["r²SCAN relaxation in a fixed cell for the elastic constants, 7 runs (64 atoms, 30 k-points): from 20 s (1 step) to 48 s (5 steps) on 16 vCPUs (AMD EPYC), summing to 4.5 min."]}}